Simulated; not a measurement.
{"fragment": "SiCl", "formula": "SiCl", "face": "IrSi(011)", "about": "Part of a network of reactions for the thermal atomic layer deposition of IrSi on itself. The slab was cut from the crystal at rev-vdW-DF2's lattice (a = 5.556, b = 3.295, c = 6.265 Å), and is 7.4 Å thick, with its lowest 50% of atoms held and Si outermost. In rev-vdW-DF2 it had the lowest surface energy, by only 1 to 3%, of 38 endings of 9 low-index faces that aren't polar, each in its smallest cell, at chemical potentials midway between those of the film's equilibria with its two neighbouring solids. In rev-vdW-DF2's tests of this slab with Cl, CO and an adatom, a finer k-mesh than the energies' moved an energy of adsorption by up to 0.03 eV (1.6%), and more held layers by 0.07 eV (4.1%), where the percentages are of those energies' mean size.", "method": "Plane-wave PAW DFT. rev-vdW-DF2 made the structures and vibrations, from starts that learned potentials proposed, and r²SCAN+rVV10, optB88-vdW and RPBE are single points on those structures. optB88-vdW is close kin to rev-vdW-DF2, so their agreement shows little, and RPBE has no dispersion, so it binds large fragments too weakly. A star marks what is adsorbed. Each fragment is alone in its cell on a clean face, where a film that grows is crowded and rough. Energies are electronic, with no zero-point energy unless they say so. The slab is Ir48Si48, with its lowest 48 atoms held, in a cell of 1.57 nm² by 25 Å, with a dipole correction. Its k-mesh is 2×2 shifted for structures and 2×2 shifted for energies, which are extrapolated from a Gaussian smearing of 0.2 eV. Each energy had a search for lower electronic states. rev-vdW-DF2's also tested for a magnet, and the other methods have spin only where it found one. Free molecules and solids were relaxed in rev-vdW-DF2 too, in cells and meshes of their own, and each method has one cutoff for them and the slab. Atoms count as bonded within 1.22 times the sum of their covalent radii plus 0.1 Å, and hollows of different stacking aren't told apart. Wavenumbers are with the slab held still, so by the reduced mass the stretch of a bond to one of its atoms is too low, by up to about half where that atom is much the lighter.", "search": "The learned potential PET-MAD relaxed 40 starts, which were made by docking it at random sites. It then tried 16 changes to the lowest. Another learned potential relaxed 48 more starts. DFT relaxed 5 of the proposed structures.", "known_errors": ["Against 9 binding energies of H, O and small molecules on Ru, Rh and Ir, derived from measurements, the mean absolute error was 0.33 eV (29% of the mean size) in rev-vdW-DF2, 0.49 (43%) in r²SCAN+rVV10, 0.33 (29%) in optB88-vdW and 0.29 (25%) in RPBE. In rev-vdW-DF2, all of them were too strong. RPBE's error is mostly that of NH₃ and two alkanes, which it binds too weakly or not at all. In rev-vdW-DF2, 7 differences between them of over 0.2 eV (0.61 on average) were 25% off, and 100% had the right sign. So rev-vdW-DF2 missed our pass mark (0.2 eV and 25%, with differences under 50% off and 85% right in sign). Trends between faces are barely tested. No measured case had a halogen, a precursor or a large ligand, or was on Mo or a compound.", "A random 75 early fragments were searched again, about three times as hard and from another seed. In rev-vdW-DF2 that found a state over 0.1 eV lower (3% of a mean formation energy) in 6 of them, by at most 0.8 eV. The larger ones among them had had about 50 to 65 starts on PET-MAD, where later ones have 112."], "first_starts_that_became_something_else_on_PET-MAD": {"Cl* + Si*": 8}, "formation_energy_eV": {"reaction": "SiH4(g) + HCl(g) → SiCl* + 2.5 H2(g)", "rev-vdW-DF2": -1.89, "r²SCAN+rVV10": -1.96, "optB88-vdW": -1.8, "RPBE": -1.48, "range": "0.48 eV, 27% of their mean size (0.16 eV without RPBE)", "signs": "agree"}, "in_rev-vdW-DF2": {"bonded": "Si to 3 Ir and 2 Si", "bonds_to_the_slab_Å": {"Si1–Ir(s)": [2.4, 2.46, 2.53], "Si1–Si(s)": [2.58, 2.65]}, "own_bonds_Å": {"Si1–Cl2": 2.07}, "bader_charge_e": 0.61, "bader_charges_e": {"Si1": 1.33, "Cl2": -0.72}, "work_function_eV": {"clean": 4.95, "with_it": 5.0}, "d_band_centre_of_the_bonded_atoms_when_clean_eV": -2.12, "largest_move_of_a_slab_atom_Å": 0.24, "wavenumbers_cm-1": "60 68 171 211 250 547", "poses_and_their_eV_above_it_on_the_structures_mesh": [["Si to 3 Ir and 2 Si", 0.0], ["Si to 2 Ir and 1 Si", 0.17], ["Si to 2 Ir and 2 Si", 0.26], ["Si to 2 Ir", 0.36]], "structure_Å": "Si1 0.00 0.00 0.86; Cl2 -0.10 -0.05 2.93; Si(s) -0.15 0.43 -1.68; Ir(s) 0.48 -1.81 -0.64; Ir(s) 2.00 0.74 -0.37; Ir(s) -2.05 -0.71 -0.45; Si(s) -1.95 1.61 0.06"}, "run_times": ["a search for a fragment's poses with the learned potential PET-MAD (98 atoms): 143 s on 16 vCPUs (Intel Xeon).", "relaxations with a learned potential, and not DFT (98 atoms): 6 s on one shared H100.", "rev-vdW-DF2 relaxation of a slab, 6 runs (96 to 98 atoms): 55 to 529 s each on 16 vCPUs (AMD EPYC, Intel Xeon).", "rev-vdW-DF2 single point on a slab, with a search for lower electronic states, 3 runs (96 to 98 atoms): 29 to 266 s each on 16 vCPUs (AMD EPYC).", "r²SCAN+rVV10 single point on a slab, with a search for lower electronic states, 2 runs (96 to 98 atoms): 116 to 134 s each on 16 vCPUs (AMD EPYC).", "optB88-vdW single point on a slab, with a search for lower electronic states, 2 runs (96 to 98 atoms): 31 s each on 16 vCPUs (AMD EPYC).", "RPBE single point on a slab, with a search for lower electronic states, 2 runs (96 to 98 atoms): 21 to 29 s each on 16 vCPUs (AMD EPYC).", "rev-vdW-DF2 force constants of an adsorbate by finite differences in the DFT code (98 atoms): 259 s on 16 vCPUs (AMD EPYC)."]}